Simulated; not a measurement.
{"formula": "BaCa8Mg4", "space_group": "I4/mmm", "property": "Bader charges", "method": {"name": "r²SCAN, with Bader's analysis of the density", "program": "our DFT code", "known_error": "In our tests on over 100 crystals, our DFT code's and VASP's mean charges of an element differed by 0.01 e in the median, and by about 0.3 e at most, in perchlorates, where our DFT code's match a calculation with all the electrons."}, "notes": ["Sites are numbered by element in the order of the structure's list, and are given only where an element's atoms differ by 0.05 e or more.", "A Bader charge is not an oxidation state: in a salt it's usually smaller, and in an alloy it also counts how the atoms share the space.", "Our own script averages the atoms' charges, and gives any maximum of the density on a bond between two like atoms of a non-metal or metalloid to those atoms.", "Electrons between the atoms, as in an electride, count as an atom's unless the density has a maximum there."], "structure": {"cell": {"a": 12.069, "c": 6.806}, "sites": [["Ba", "2a", 0, 0, 0], ["Ca", "8i", 0.3467, 0, 0], ["Ca", "8j", 0.2834, 0.5, 0], ["Mg", "8f", 0.25, 0.25, 0.25]], "relaxed_in": "r²SCAN", "starting_structure": "a calculated one from the Alexandria database"}, "values": {"mean_charges_e": {"Ba": 0.95, "Ca": 0.9, "Mg": -2.01}, "charges_of_unlike_sites_e": {"Ca1": 0.98, "Ca2": 0.82}, "mean_basin_volumes_Å3": {"Ba": 40.1, "Ca": 25.5, "Mg": 62.4}, "electrons_outside_the_atoms_per_formula_unit": 0.1}, "ground_state": {"method": "r²SCAN", "program": "our DFT code", "energy_above_hull_meV_per_atom": 43, "magnetic_order": "none"}, "notes_on_the_results": {"notes": ["The density has maxima away from the nuclei, whose 0.10 electrons per formula unit belong to no atom."]}, "run_times": {"this_property": ["Our DFT code, r²SCAN single point with Bader charges (13 atoms, 160 k-points): 39 s on 4 vCPUs (AMD EPYC)."]}}